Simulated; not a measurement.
{"formula": "Ba2CdO2Br2", "space_group": "C2/m", "property": "orbital make-up of the electronic states", "method": {"name": "r²SCAN+rVV10, with Löwdin's projections of the states", "program": "our DFT code", "known_error": "In our tests on 61 crystals, our DFT code and VASP agreed within 0.05 eV on a centre and 1 point on a share nine times in ten, but another choice of orbitals often changes a share by 10 to 60% of itself, and typically moves a centre by 0.1 eV, or by 0.3 for an early metal's d and 0.7 for a metal's p."}, "notes": ["Our DFT code projects the states on free atoms' orbitals, made orthogonal by Löwdin's method, and our own script averages over energy, so counts and shares are approximate.", "A shell's centre is the mean energy of the middle 80% of its filled states, over all its element's atoms, and its marks are the means around their 10% and 90% points. Its count includes its share of the bonds, so a formally empty shell has one too.", "What a shell has below the lowest energy that is counted, as in the 2s bands of N, O and F, is left out, so its count can be short.", "In our tests against measurement (in arXiv:1505.05245 and arXiv:2007.11150), r²SCAN put the d states of Zn and Cd 1.6 to 3.2 eV too high.", "Energies are from the valence-band top, and states are counted down to −12 eV, or −17 for Ba 5p and Cd 4d. A shell may have gaps between its marks, so its centre is a mean and needn't be a level. Weight in a distant band can pull a mark far out, and the centre too.", "The shares of the highest filled and the lowest empty state are means over any states that are degenerate with them. Those within 0.3 eV can differ, since a flatter band nearby can outweigh that state.", "The empty d shell of Ba is projected on for the shares, and not for the counts.", "The d shell of Ba is wide enough to take in part of the neighbours' states, so its weight in the filled states can be too high.", "These states are calculated without spin–orbit coupling, which would split Ba 5p and Br 4p.", "The remaining notes are on the crystal's structure and ground state.", "The gap in r²SCAN+rVV10 is typically 20 to 30% too narrow, by our tests."], "caution": "Some of these results are doubtful; see the notes after them.", "values": {"filled_shells": {"Ba 5p": {"electrons_per_atom": 6.0, "centre_eV": -10.44, "lower_mark_eV": -10.8, "upper_mark_eV": -9.7}, "Cd 4d": {"electrons_per_atom": 9.9, "centre_eV": -6.63, "lower_mark_eV": -6.7, "upper_mark_eV": -6.2}, "O 2p": {"electrons_per_atom": 5.4, "centre_eV": -0.7, "lower_mark_eV": -3.4, "upper_mark_eV": -0.1}, "Br 4p": {"electrons_per_atom": 5.8, "centre_eV": -1.81, "lower_mark_eV": -2.8, "upper_mark_eV": -0.7}}, "shares_within_0.3_eV_of_the_valence_band_top_percent": {"O 2p": 77, "Br 4p": 9, "Ba 5d": 6, "Cd 4d": 3, "the rest": 5}, "shares_within_0.3_eV_of_the_conduction_band_bottom_percent": {"O 2p": 13, "Cd 4d": 3, "Br 4p": 2, "Ba 5d": 2, "the rest": 79}, "shares_of_the_highest_filled_state_percent": {"O 2p": 80, "Br 4p": 8, "Ba 5d": 4, "Cd 4d": 3, "the rest": 6}, "shares_of_the_lowest_empty_state_percent": {"O 2p": 12, "Cd 4d": 3, "Ba 5d": 1, "Br 4p": 1, "the rest": 83}}, "structure": {"cell": {"a": 12.393, "b": 4.224, "c": 8.017, "beta": 121.95}, "sites": [["Ba", "4i", 0.1946, 0, 0.7577], ["Cd", "2a", 0, 0, 0], ["O", "4i", 0.1827, 0, 0.0694], ["Br", "4i", 0.4336, 0, 0.6604]], "relaxed_in": "r²SCAN+rVV10", "starting_structure": "a calculated one, made by putting other elements into a structure from the Materials Project or the Crystallography Open Database and relaxing it with the learned potential PET-OMat"}, "ground_state": {"method": "r²SCAN+rVV10", "program": "our DFT code", "energy_above_hull_meV_per_atom": 0, "magnetic_order": "none"}, "notes_on_the_results": {"notes": ["The highest energy at which Ba 5p holds most of the states is −10.01 eV, and the next band begins 3.25 eV above that.", "The rest of the states lies in shells that aren't named, such as most elements' outer s, or in no orbital, as between the atoms. At the conduction-band bottom it is so large that the named shells are a poor description. Most metals' empty p shells aren't projected on, so their neighbours' counts and shares take in part of that weight."]}, "run_times": {"this_property": ["Our DFT code, r²SCAN+rVV10 single point with density of states, 2 runs (7 atoms, 7×7×7 k-mesh, 15×15×15 k-mesh for the density of states): 58 to 65 s each on 16 vCPUs (Intel Xeon).", "Of these, the runs added for the analysis of the shells (methods run: r²SCAN+rVV10) used 15 vCPU-minutes.", "Of these, the runs added for the analysis of the band edges (methods run: r²SCAN+rVV10) used 17 vCPU-minutes.", "A calculation may also rest on runs that weren't added for it."]}}